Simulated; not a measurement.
{"formula": "Sc6Sn2O", "space_group": "P-3m1", "property": "magnetic moments under pressure", "method": {"name": "r²SCAN, from cells of slightly less and more volume with the shape and atoms relaxed, at 0 K", "program": "dft", "known_error": "In our tests of r²SCAN on three strongly magnetic metals, the net moment's fall with pressure was within 12% of the measured one in two of them, but three times too small in YFe₂, and in 29 crystals whose d ln m/d ln V was 1 or more, another meta-GGA found no magnetic order in half, and typically differed by a factor of two in the rest."}, "notes": ["The values leave out spin–orbit coupling.", "The remaining notes are on the crystal's structure and ground state.", "r²SCAN can give a metal moments that are too large, or that the real one lacks, and can choose the wrong order."], "caution": "The crystal's structure or ground state is in some doubt; see the notes after the results.", "structure": {"cell": {"a": 6.312, "c": 5.197}, "sites": [["Sc", "6i", 0.1662, 0.8338, 0.2519], ["Sn", "2d", "1/3", "2/3", 0.7468], ["O", "1a", 0, 0, 0]], "relaxed_in": "r²SCAN", "starting_structure": "a calculated one from the Alexandria database"}, "values": {"log_moment_slope_with_log_volume": 0.94, "hydrostatic_bulk_modulus_GPa": 84.6}, "ground_state": {"method": "r²SCAN", "program": "dft", "energy_above_hull_meV_per_atom": 6, "magnetic_order": "ferromagnetic", "kind_of_order_is_decided_in_this_method": false}, "notes_on_the_results": {"notes": ["With 2% less and more volume (steps of 0.02 in ln V), and the shape and atoms relaxed, in the same magnetic order, the pressure changes by +1.76 and −1.63 GPa, which is a bulk modulus of 84.6 GPa. Each 1% of volume changes a by 0.32% and c by 0.35%.", "The integral of the spin density's size, which is 0.59 μB per atom, changes by −1.95% when squeezed and by +1.83% when stretched, so d ln m/d ln V is 0.94. The net moment changes by −0.086 and +0.080 μB per formula unit.", "The remaining notes are on the crystal's structure and ground state.", "The magnetic order is undecided, since the lowest states are too close to rank with confidence."]}, "run_times": {"this_property": ["r²SCAN relaxation in a fixed cell, 5 runs (9 atoms, 576 k-points, spin-polarised): from 10 s (1 step) to 25 s (3 steps) on 16 vCPUs (AMD EPYC), summing to 93 s."]}}